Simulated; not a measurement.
{"formula": "Ti6Fe5Ga", "space_group": "Immm", "property": "magnetocrystalline anisotropy and orbital moments", "method": {"name": "r²SCAN with spin–orbit coupling, in the projected form, by second variation, summed by tetrahedra, without the spins' canting", "program": "dft", "known_error": "On 20 ferromagnetic metals in our tests, given their measured structures and orders, it had the measured easy direction for 16 and the anisotropy constant within a factor of two for 10, but another order can reverse its sign. r²SCAN has no unique form for spins that can tilt. On 60 random magnets with small cells, in the DFT code but with smearing, older PAW data and coarser k-meshes, the spin–orbit part in its multicollinear form, which we trust less, differed from the projected form's by a median of 21%, and had the other sign for 6."}, "notes": ["The anisotropy is for 0 K, and includes the dipolar energy. We haven't tested the orbital moments against measurements.", "An element's sites are numbered as they come in the structure.", "The remaining notes are on the crystal's structure and ground state.", "r²SCAN puts the magnetic metals Cr, Fe and Co too low in energy beside many of their compounds, so one that has been made can seem unstable, most of all where that element is among its competing phases.", "r²SCAN can give a metal moments that are too large, or that the real one lacks, and can choose the wrong order."], "caution": "Some of these results are doubtful; see the notes after them.", "structure": {"cell": {"a": 4.279, "b": 6.073, "c": 12.851}, "sites": [["Ti", "4g", 0, 0.2376, 0], ["Ti", "8l", 0, 0.255, 0.3295], ["Fe", "2b", 0, 0.5, 0.5], ["Fe", "4i", 0, 0, 0.168], ["Fe", "4j", 0.5, 0, 0.3386], ["Ga", "2c", 0.5, 0.5, 0]], "relaxed_in": "r²SCAN", "starting_structure": "a calculated one from the Alexandria database"}, "values": {"anisotropy_constant_MJ_per_m3": 0.028, "anisotropy_energy_meV_per_magnetic_atom": 0.0058, "easy_axis": "b", "hard_axis": "c", "direction_is_clear_of_the_k_point_error": false, "spin_magnetisation_T": 0.15, "orbital_moments_μB": {"spins along b": {"Ti1": -0.018, "Ti2": -0.019, "Fe1": 0.036, "Fe2": 0.042, "Fe3": 0.041}, "spins along a": {"Ti1": -0.02, "Ti2": -0.019, "Fe1": 0.039, "Fe2": 0.043, "Fe3": 0.041}}}, "ground_state": {"method": "r²SCAN", "program": "dft", "energy_above_hull_meV_per_atom": 25, "magnetic_order": "ferrimagnetic"}, "notes_on_the_results": {"notes": ["Spin–orbit coupling is added to the collinear state by second variation. In r²SCAN the spin moments within atomic spheres are Ti1 −0.78, Ti2 −0.82, Fe1 1.89, Fe2 1.91, Fe3 1.97 μB. The magnetic atoms are taken to be those of Fe1, Fe2 and Fe3.", "The easiest direction comes out as b. Spins along a cost 0.0058 meV per magnetic atom more, and along c, the hardest, 0.0222. The barrier between the first two is K = 0.0279 MJ/m³, to within about 0.0167 from the k-points and how they are summed. K is too near its error, so which direction is easier isn't settled.", "In meV per magnetic atom, the energy along a less that along b is made of −0.0012 from spin–orbit coupling in second variation with smearing, +0.0065 from removing the smearing and +0.0005 from the dipolar fields between the atoms (without a sample's shape). Half the change in each element's spin–orbit energy is Ti −0.0014, Fe +0.0015, Ga −0.0019. That splits what two elements cause together equally between them, and would add up to the first part if second order were exact. Here the shares add up to −0.0018, which is far from it, so they are at best a rough guide to which element causes the anisotropy.", "Orbital moments are means over a site's atoms, projected on orthogonalised (Löwdin) atomic orbitals, in second variation, and positive where parallel to the atom's spin.", "The anisotropy field 2|K|/M would be 0.46 T and the hardness 1.23, but no field, magnetic hardness or energy product is given as a value, since K's sign isn't settled.", "The dipolar part is summed over the spin density of the run without spin–orbit coupling. It leaves out each atom's field on itself, taking an atom to be all the points that lie nearest to it.", "In its projected form, r²SCAN sees the spin density only along the direction that is being tested, so a tilt of the spins away from that direction has no exchange field. Symmetry lets the spins cant when they lie along some of these directions. The projected form leaves out the energy of that canting, which can exceed the whole anisotropy, and reverse its sign.", "The finest k-mesh has 1,944 points. The directions' energies are summed on it by tetrahedra, which have no smearing but converge more slowly with the k-mesh. The density, the spin and orbital moments and the elements' shares have a Gaussian smearing of 0.1 eV. The PAW data and the cutoff, of 561 eV, are the defaults of the DFT code."]}, "run_times": {"this_property": ["r²SCAN single point (12 atoms, 243 k-points, spin-polarised): 54 s on 4 vCPUs (Intel Xeon).", "NumPy and SciPy, dipolar sum over the spin density: 8 s on 4 vCPUs (Intel Xeon).", "r²SCAN single point with force-theorem magnetic anisotropy, continued from the converged state (12 atoms, 243 k-points, 1,944-point k-mesh for the non-self-consistent bands, spin-polarised): 10 min on 4 vCPUs (Intel Xeon).", "Together these used 44 vCPU-minutes."]}}